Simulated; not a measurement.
{"formula": "Zr2Fe3Ge", "space_group": "P6_3/mmc", "property": "Bader charges", "method": {"name": "r²SCAN, with Bader's analysis of the density", "program": "our DFT code", "known_error": "In our tests on over 100 crystals, our DFT code's and VASP's mean charges of an element differed by 0.01 e in the median, and by about 0.3 e at most, in perchlorates, where our DFT code's match a calculation with all the electrons."}, "notes": ["A Bader charge is not an oxidation state: in a salt it's usually smaller, and in an alloy it also counts how the atoms share the space.", "Our own script averages the atoms' charges, and gives any maximum of the density on a bond between two like atoms of a non-metal or metalloid to those atoms.", "Electrons between the atoms, as in an electride, count as an atom's unless the density has a maximum there.", "The remaining notes are on the crystal's structure and ground state.", "r²SCAN puts the magnetic metals Cr, Fe and Co too low in energy beside many of their compounds, so one that has been made can seem unstable, most of all where that element is among its competing phases.", "r²SCAN can give a metal moments that are too large, or that the real one lacks, and can choose the wrong order."], "values": {"mean_charges_e": {"Zr": 1.34, "Fe": -0.54, "Ge": -1.07}, "mean_basin_volumes_Å3": {"Zr": 14.4, "Fe": 14.5, "Ge": 18.1}}, "structure": {"cell": {"a": 5.016, "c": 8.313}, "sites": [["Zr", "4f", "1/3", "2/3", 0.0646], ["Fe", "6h", 0.8286, 0.6572, 0.25], ["Ge", "2a", 0, 0, 0]], "relaxed_in": "r²SCAN", "starting_structure": "a calculated one from the Materials Project"}, "ground_state": {"method": "r²SCAN", "program": "our DFT code", "energy_above_hull_meV_per_atom": 40, "magnetic_order": "ferrimagnetic"}, "run_times": {"this_property": ["Our DFT code, r²SCAN single point with Bader charges (12 atoms, 600 k-points, spin-polarised): 21 s on 16 vCPUs (AMD EPYC)."]}}